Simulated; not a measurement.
{"formula": "SrRuO4F", "space_group": "C2/m", "property": "band gap", "method": {"name": "HSE06, without phonons or spin–orbit coupling", "program": "dft", "known_error": "In our one test on a magnet of a 4d or 5d metal HSE06's gap was about 2 eV wider than the measured one, and in 44 magnetic insulators of 3d metals it missed by 0.7 eV on average."}, "notes": ["Whether the gap is direct is judged in the zone of the magnetic cell, which is twice as large as the crystal's primitive cell and folds its bands.", "An atomic sphere holds only a third to three quarters of a 4d or 5d ion's spin.", "The remaining notes are on the crystal's structure and ground state.", "r²SCAN can choose the wrong magnetic order, or give one to a crystal that really has none."], "caution": "The crystal's structure or ground state is in some doubt; see the notes after the results.", "values": {"band_gap_eV": 1.69, "gap_type": "indirect, but nearly direct", "least_direct_gap_eV": 1.7, "sizes_of_the_largest_moments_within_atomic_spheres_μB": {"Ru": 0.37, "O": 0.15}}, "structure": {"cell": {"a": 8.531, "b": 7.898, "c": 7.286, "beta": 99.05}, "sites": [["Sr", "4i", 0.1995, 0, 0.1509], ["Ru", "4i", 0.3238, 0, 0.7306], ["O", "4i", 0.2156, 0, 0.5131], ["O", "4i", 0.4826, 0, 0.3159], ["O", "8j", 0.1681, 0.3215, 0.128], ["F", "4i", 0.0748, 0, 0.8254]], "relaxed_in": "r²SCAN", "starting_structure": "a calculated one from the Alexandria database"}, "ground_state": {"method": "r²SCAN", "program": "dft", "energy_above_hull_meV_per_atom": 147, "band_gap_eV": 0.32, "magnetic_order": "antiferromagnetic"}, "notes_on_the_results": {"notes": ["The remaining notes are on the crystal's structure and ground state.", "The crystal's relaxation moved far from the starting structure.", "Against the structure on which the magnetic orders were first compared, the lowest one's relaxation strains the crystal by up to 1.4% and shifts atoms by up to 0.09 Å.", "The ground state leaves out spin–orbit coupling, which is strong on Ru, and can change or remove the moments, and with them the order and any gap."]}, "run_times": {"this_property": ["HSE06 single point with band energies (28 atoms, 3×3×3 k-mesh, bands at 7 k-points, spin-polarised): 2.1 min on 16 vCPUs (AMD EPYC)."]}}